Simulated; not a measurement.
{"formula": "La2Mn2O3Se2", "space_group": "I4/mmm", "property": "Raman spectrum", "method": {"name": "harmonic modes at Γ, from force constants by displacements in r²SCAN", "program": "The DFT code, with our own scripts for the modes and their symmetries", "known_error": "In our tests on 11 magnets with a gap, ten of them with a U, half of 62 measured Raman lines were met within 1.2%, and nine in ten within 3.8%."}, "notes": ["The lines' areas aren't calculated.", "Scattering by magnons is left out.", "The remaining notes are on the crystal's structure and ground state.", "r²SCAN can choose the wrong magnetic order, or give one to a crystal that really has none."], "caution": "The crystal's structure or ground state is in some doubt; see the notes after the results.", "structure": {"cell": {"a": 4.11, "c": 19.154}, "sites": [["La", "4e", 0, 0, 0.1867], ["Mn", "4c", 0, 0.5, 0], ["O", "2a", 0, 0, 0], ["O", "4d", 0, 0.5, 0.25], ["Se", "4e", 0, 0, 0.401]], "relaxed_in": "r²SCAN", "starting_structure": "a calculated one from the Materials Project"}, "values": {"lines_allowed_by_symmetry": 6, "strongest_line_cm-1": null, "strongest_line_percent_of_area": null, "strongest_line_efficiency_1e-9_per_cm_per_sr": null, "total_efficiency_1e-9_per_cm_per_sr": null, "lines": [{"frequency_cm-1": 102, "symmetry": "Eg", "kinetic_energy_and_motion": "Se 81%, La 19%"}, {"frequency_cm-1": 124, "symmetry": "Eg", "kinetic_energy_and_motion": "La 81%, Se 19%"}, {"frequency_cm-1": 160, "symmetry": "A1g", "kinetic_energy_and_motion": "Se 78%, La 22%"}, {"frequency_cm-1": 196, "symmetry": "A1g", "kinetic_energy_and_motion": "La 78%, Se 22%"}, {"frequency_cm-1": 306, "symmetry": "B1g", "kinetic_energy_and_motion": "O 100%"}, {"frequency_cm-1": 420, "symmetry": "Eg", "kinetic_energy_and_motion": "O 100%"}], "optical_modes_by_where_symmetry_allows_them": {"Raman": "2A1g + B1g + 3Eg", "infrared": "4A2u + 5Eu", "neither Raman nor infrared": "B2u"}}, "ground_state": {"method": "r²SCAN", "program": "dft", "energy_above_hull_meV_per_atom": 0, "magnetic_order": "antiferromagnetic"}, "notes_on_the_results": {"notes": ["With the k-points that this response needs, the cell is over our size limit.", "A separate calculation of its harmonic spectrum, by frozen waves, found no imaginary mode at its own wavevectors.", "The remaining notes are on the crystal's structure and ground state.", "Without a U, the gap in r²SCAN of a compound with moments on an open d shell can be several times too narrow."]}, "run_times": {"this_property": ["r²SCAN finite-difference Γ-point phonons with their ground state (9 atoms, 100 k-points, spin-polarised): 81 s on 16 vCPUs (AMD EPYC).", "PBEsol single point (9 atoms, 64 k-points, spin-polarised): 8 s on 4 vCPUs (AMD EPYC).", "PBEsol DFPT Raman tensors and χ⁽²⁾ with their ground state, out of memory (9 atoms, 64 k-points, 3,200-point non-uniform k-mesh for the field's response in a reduced basis, spin-polarised): 10 min on 32 vCPUs (Intel Xeon).", "Together these used 5.7 vCPU-hours."]}}